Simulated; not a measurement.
{"formula": "As2SeS2", "space_group": "P2_1/c", "property": "point defect", "of": {"defect": "Se vacancy"}, "method": {"name": "DD-RSH-CAM supercell at one k-point, with the atoms held where r²SCAN+rVV10 left them after a search in PBEsol, and corrected for its size", "program": "VASP 6.6.1, with our DFT code for the band gap and the permittivities, and pydefect 0.10.1 for the correction", "known_error": "Seven anion vacancies' levels were 0.2 eV from measured ones on average."}, "notes": ["Charges from +2 to −2 were calculated, in a supercell of 60 atoms whose images lie 9.5 Å apart. There, at one mean-value k-point, away from Γ, VASP relaxed 13 defect structures with PBEsol, and then, with r²SCAN+rVV10, the best at each charge that the defect held. A relaxation stops, often at its first step in the second functional, once it is predicted to gain under 4 meV more in the first or 8 meV in the second, and that gain is counted. One that runs out of steps may have up to 50 meV left. The size correction (after Kumagai and Oba) uses a static permittivity of 7.8 to 15.4 by axis.", "The remaining notes are on the crystal's structure and ground state.", "The gap in r²SCAN+rVV10 is typically 20 to 30% too narrow, by our tests."], "caution": "The crystal's structure or ground state is in some doubt; see the notes after the results.", "structure": {"cell": {"a": 4.483, "b": 9.458, "c": 11.921, "beta": 107.48}, "sites": [["As", "4e", 0.053, 0.1288, 0.2785], ["As", "4e", 0.2881, 0.673, 0.9833], ["Se", "4e", 0.1802, 0.0825, 0.6633], ["S", "4e", 0.0602, 0.7044, 0.5987], ["S", "4e", 0.3688, 0.6313, 0.3831]], "relaxed_in": "r²SCAN+rVV10", "starting_structure": "a calculated one from the Alexandria database"}, "values": {"host_band_gap_eV": 1.96, "stable_charges": [2, 0, -1], "further_charges_may_be_stable": true, "transition_levels": [{"charges": "+2/0", "above_valence_band_eV": 0.88, "below_conduction_band_eV": 1.07}, {"charges": "0/-1", "above_valence_band_eV": 1.56, "below_conduction_band_eV": 0.39}]}, "ground_state": {"method": "r²SCAN+rVV10", "program": "our DFT code", "energy_above_hull_meV_per_atom": 20, "magnetic_order": "none"}, "notes_on_the_results": {"notes": ["VASP then ran DD-RSH-CAM on five of the defect's structures and on the perfect cell, with the atoms held. Those are the states that were stable in r²SCAN or might become so, and the hybrid hasn't tested any other charge. The valence-band top is the perfect cell's highest level, moved by r²SCAN's step from its k-point to the true top, and the gap of 2.0 eV is DD-RSH-CAM's by our DFT code. DD-RSH-CAM's share of exact exchange falls from 100% at short range to 12% at long range, which is the inverse of the crystal's electronic permittivity, and is half way between at 0.4 Å.", "As the Fermi level rises through the gap, the defect's charge goes from +2 to 0, then −1. (+2/0) lies 0.88 eV above the valence-band top and 1.07 eV below the conduction-band bottom. It takes more than one electron at once, but there the charge +1 lies 0.04 eV higher, so near that a negative U isn't shown. (0/−1) lies 1.56 eV above the valence-band top and 0.39 eV below the conduction-band bottom.", "Counting from the valence-band top, the study from r²SCAN+rVV10's energies, in HSE06's gap of 1.8 eV, has (+2/0) at 0.70 eV; (0/−1) at 1.34 eV. That puts (+2/0) 1.09 eV and (0/−1) 0.46 eV below HSE06's conduction-band bottom.", "At a charge of +2, its 2 nearest As (at first 2.45 Å away) move about 0.6 Å outwards. At a charge of 0, its 2 nearest As (at first 2.45 Å away) move about 0.3 Å inwards. At a charge of −1, with one unpaired electron and 67% of the atoms' spin on two As, its 2 nearest As (at first 2.45 Å away) move about 0.25 Å inwards.", "The remaining notes are on the crystal's structure and ground state.", "The crystal lies 20 meV per atom above another structure of this formula, one from our own calculations in space group P2_1/c too but with its atoms arranged differently."]}, "run_times": {"this_property": ["Our DFT code, r²SCAN DFPT permittivity and Born charges with their ground state (20 atoms, 48 k-points, further k-points of its own for the field's response): 6 s on one H100 GPU.", "Our DFT code, RPA@r²SCAN dielectric matrix at one q-point with its ground state (20 atoms, 2 k-points, 2,011 empty bands, 150 eV screening cutoff): 66 s on 16 vCPUs (AMD EPYC).", "Our DFT code, DD-RSH-CAM single point (20 atoms, 45 k-points): 4.0 min on 32 vCPUs (AMD EPYC).", "Our DFT code, DD-RSH-CAM's screened stand-in single point with band energies (20 atoms, 45 k-points, bands at 2 k-points): 4.7 min on 32 vCPUs (AMD EPYC).", "Our DFT code, r²SCAN single point, 2 runs (20 atoms): 12 s (20 k-points) and 32 s (84 k-points) on 4 vCPUs (Intel Xeon 6975P-C).", "Our DFT code, r²SCAN single point with band energies, 2 runs (20 atoms, 20 k-points): 24 s (bands at 19 k-points) and 32 s (bands at 63 k-points) on 4 vCPUs.", "Our DFT code, r²SCAN single point with band energies (20 atoms, 48 k-points, bands at 4 k-points): 7 s on 16 vCPUs (AMD EPYC).", "Our DFT code, HSE06 single point with band energies (20 atoms, 45 k-points, bands at 2 k-points): 4.6 min on 32 vCPUs (AMD EPYC).", "Our DFT code, r²SCAN DFPT Γ-point phonons, permittivity and Born charges with their ground state (20 atoms, 48 k-points, further k-points of its own for the field's response): 8 s on one H100 GPU.", "pydefect, finite-size charge corrections, 18 runs: 2 to 4 s each on 4 vCPUs, summing to 49 s.", "Its runs, timed or not, include those on the perfect crystal, and the semilocal search for the defect's structures."]}}